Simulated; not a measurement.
{"formula": "RhI2Br", "space_group": "C2/m", "property": "refractive index and optical absorption", "method": {"name": "r²SCAN+rVV10 by independent particles, moved to HSE06's gap, without excitons, local fields, phonons or spin–orbit coupling", "program": "dft", "known_error": "In our tests on 54 crystals with direct gaps over 1.2 eV, it missed the refractive index measured below the gap by 3% on average, while Abbe numbers were about a quarter too high, and absorption near the edge was often only half the measured."}, "notes": ["Local fields would lower the index and the absorption most for light polarised perpendicular to its layers. In our tests on four layered semiconductors, that index less the one within the layers was 0.2 to 0.6 too high, so a large birefringence may be half the real one, and a small one many times too small or of the wrong sign. If p, d or f levels of I form a band edge, spin–orbit coupling mixes them, which can brighten a weak or forbidden transition, though not one that parity forbids, and can shrink the spread between polarisations.", "The onsets share the error of HSE06's gap. In our tests on 13 compounds of Ru, Rh or Os without moments, to which it gave under 2.3 eV, HSE06's gap was always wider than the measured one, by 0.35 eV on average.", "Coordinates of k are in the reciprocal axes of the conventional cell."], "caution": "Some of these results are doubtful; see the notes after them.", "structure": {"cell": {"a": 6.719, "b": 11.364, "c": 6.748, "beta": 108.17}, "sites": [["Rh", "4g", 0, 0.1636, 0], ["I", "8j", 0.2451, 0.3255, 0.2326], ["Br", "4i", 0.2108, 0, 0.2241]], "relaxed_in": "r²SCAN+rVV10", "starting_structure": "a calculated one, made by putting other elements into a structure from the Materials Project or the Crystallography Open Database and relaxing it with the learned potential PET-OMat"}, "values": {"refractive_index_at_long_wavelengths": 2.7, "electronic_permittivity": 7.31, "refractive_index_at_589_nm": 3.2, "refractive_index_at_589_nm_by_polarisation": {"at 38° from c": 2.89, "along b": 3.28, "at 20° from a": 3.4}, "birefringence_at_long_wavelengths": 0.319, "birefringence_at_589_nm": 0.506, "abbe_number": null, "onset_of_direct_absorption_at_1_per_μm_eV": 2.22, "onset_above_band_gap_eV": 0.44, "onset_of_direct_absorption_at_10_per_μm_eV": 2.51, "direct_absorption_at_589_nm_per_μm": 0, "efficiency_of_an_ideal_solar_cell_0.5_μm_thick_by_direct_absorption_percent": 13.8}, "ground_state": {"method": "r²SCAN+rVV10", "program": "dft", "energy_above_hull_meV_per_atom": 4, "magnetic_order": "none"}, "notes_on_the_results": {"notes": ["Every transition is moved up by 0.91 eV, which makes the least direct gap 2.13 eV, as in HSE06. The band gap in HSE06 is 1.78 eV, and without phonons nothing is absorbed between the two.", "The transition across r²SCAN+rVV10's least direct gap, at a point near k = (0.06, 1, 0.41), is forbidden or nearly so: its Kane energy 2|p|²/m is under 0.01 eV. The first transition at that point whose mean Kane energy is 1 eV or more lies 1.28 eV higher.", "Some polarisation reaches 1 per μm at 2.19 eV, and at 2.40 eV all of them do, a spread of 0.21 eV. The first polarisation lies along b and the last at 15° from c, 90° apart.", "Up to 9 eV, the mean ε₂, smoothed by 0.1 eV, has peaks of 11 at 3.2 eV, 9.6 at 3.9 eV and 3.4 at 6.3 eV.", "The mean index rises by 0.7125 from 656 to 486 nm, for an Abbe number of 3.1, which doesn't count, since the crystal absorbs at or near those wavelengths.", "Sunlight (AM1.5G) offers 20.1 mA/cm² above the band gap of 1.78 eV, of which a film 500 nm thick on a mirror, with no reflection at its front, absorbs 10.2 by direct transitions. With only the radiative loss of a perfect absorber with that gap, a film's efficiency would be 13.8%. With so indirect a gap a real film also absorbs with a phonon's help, as silicon does, and could be far more efficient.", "Spin–orbit coupling, which is left out, narrows the least direct gap by 0.11 eV, and may move the onsets by as much. The absorption at 589 nm could then be much stronger.", "The remaining notes are on the crystal's structure and ground state.", "In our tests on compounds of Rh, Ir, Pd, Pt or Au with oxygen or a halogen, so narrow a gap in r²SCAN+rVV10 was typically 45 to 65% narrower than HSE06's, which may itself be too wide."]}, "run_times": {"this_property": ["HSE06 single point with band energies (8 atoms, 4×4×4 k-mesh, bands at 5 k-points): 32 s on 16 vCPUs (Intel Xeon).", "r²SCAN+rVV10 single point with independent-particle optics (8 atoms, 84 k-points, 112 bands, k·p interpolation between the k-points): 2.4 min on 4 vCPUs (Intel Xeon).", "r²SCAN+rVV10 single point with independent-particle optics (8 atoms, 84 k-points, 1 k-point for the optics, 24 empty bands): 46 s on 4 vCPUs (Intel Xeon).", "Together these used 21 vCPU-minutes."]}}